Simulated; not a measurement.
{"material": "amorphous Ge₀.₈Mg₀.₂O₁.₈ on 4H-SiC", "family": "amorphous insulators on GaN and silicon carbide", "design": {"channel": "4H-SiC", "host": "Ge", "guest": "Mg", "share": 0.2, "nitrogen": 0}, "what": "one periodic stack of amorphous Ge₀.₈Mg₀.₂O₁.₈ and 4H-SiC(0001), with two interfaces", "formula": "Mg8C120Ge32H24O84Si120", "method": "Quenched from the melt with the learned potential PET-MAD, and partly relaxed in r²SCAN with the channel's inner planes held. The barriers use this stack's line-up, HSE06 edges for the channel, and dielectric-dependent PBE0 edges for the vibrating glass. The channel is two mirrored halves, whose backs are capped with hydrogen and face each other across a gap.", "check_against_measurements": {"summary": "Barriers for holes were compared with 18 photoemission values from three groups, mostly of simple oxides on GaN. A change of insulator within one group's values was 0.63 eV off, against 1.03 eV for predicting no change, but among the metal oxides alone it was hardly better than predicting no change. Barriers for electrons failed the same check (1.6 eV off, no better than no change), and oxynitrides, the interface's own dipole and the other properties are unchecked.", "properties": {"barrier for holes": {"bar": "missed, with an error in a change of 0.63 eV, where 0.5 was allowed and predicting no change gives 1.03", "least_change_taken_as_resolved": "0.65 eV"}}, "failed": {"barrier for electrons": "an error in a change of 1.63 eV, against a bar of 0.50 and 1.60 for predicting no change"}}, "known_limit": "Against 12 measured cases on GaN and SiC, ten of this method's conduction edges were within about 0.8 eV, as often high as low. MgO's was about 3 eV too low, and that of an oxide of Al and Ti 1.5 eV too high. So a change in the barrier for electrons between insulators was no better than predicting none.", "caveats": ["By our own rule, a cell is partly crystallised if its cations' strongest Bragg peak is over half a perfect crystal's. Glassy ones have 0.15 to 0.4 of it, and some lie between.", "The hybrid's gaps of these glasses can miss those of real films by about 2 eV either way. Silica's is 9.9 eV against a measured 8.9 (Afanas'ev and Stesmans, 2000), and MgO's barriers on GaN are 2.3 eV for holes and 0.1 for electrons, against a measured 1.2 and 2.8 (Supardan and colleagues, 2019)."], "quench_ps": 14.1, "partly_crystallised": false, "strongest_bragg_peak_of_the_cations": 0.2, "barriers_ev": {"electrons": -0.773, "holes": 3.722}, "r2scan_gap_at_one_k_point_ev": 1.082, "largest_force_left_ev_angstrom": 0.118, "structure_from_learned_potential": {"lattice_angstrom": [[9.228, 5.328, 0.0], [-9.228, 5.328, 0.0], [0.0, 0.0, 46.831]], "sites_fractional": [["Si", 0.0021, 0.5128, 0.5859], ["Si", 0.1687, 0.8362, 0.5825], ["Si", 0.0065, 0.0043, 0.5855], ["Si", 0.1632, 0.3331, 0.5868], ["Si", 0.3364, 0.671, 0.586], ["Si", 0.3298, 0.167, 0.5853], ["Si", 0.4999, 0.5027, 0.5863], ["Si", 0.6684, 0.8468, 0.5869], ["Si", 0.4971, 0.0036, 0.583], ["Si", 0.6678, 0.3442, 0.5866], ["Si", 0.8343, 0.6717, 0.5843], ["Si", 0.8373, 0.174, 0.586], ["C", 0.171, 0.6705, 0.5711], ["C", 0.3328, 0.004, 0.5702], ["C", 0.1672, 0.1719, 0.5713], ["C", 0.3319, 0.5007, 0.5733], ["C", 0.5009, 0.837, 0.5713], ["C", 0.499, 0.3357, 0.5724], ["C", 0.6661, 0.6743, 0.5734], ["C", 0.838, 0.007, 0.5728], ["C", 0.6695, 0.174, 0.5731], ["C", 0.8335, 0.5047, 0.5712], ["C", 0.0009, 0.8365, 0.5707], ["C", 0.0009, 0.3411, 0.5731], ["Si", 0.1675, 0.6669, 0.5313], ["Si", 0.333, 0.0007, 0.5307], ["Si", 0.1668, 0.1679, 0.5315], ["Si", 0.3328, 0.4995, 0.5323], ["Si", 0.5, 0.8332, 0.5314], ["Si", 0.4997, 0.3337, 0.5319], ["Si", 0.6663, 0.6683, 0.5322], ["Si", 0.8342, 0.0011, 0.532], ["Si", 0.6678, 0.1687, 0.532], ["Si", 0.8332, 0.5004, 0.5315], ["Si", 0.9998, 0.8339, 0.531], ["Si", 0.0, 0.3346, 0.5321], ["C", 0.1667, 0.5, 0.5181], ["C", 0.3333, 0.8333, 0.5181], ["C", 0.1667, 1.0, 0.5181], ["C", 0.3333, 0.3333, 0.5181], ["C", 0.5, 0.6667, 0.5181], ["C", 0.5, 0.1667, 0.5181], ["C", 0.6667, 0.5, 0.5181], ["C", 0.8333, 0.8333, 0.5181], ["C", 0.6667, 1.0, 0.5181], ["C", 0.8333, 0.3333, 0.5181], ["C", 0.0, 0.6667, 0.5181], ["C", 0.0, 0.1667, 0.5181], ["Si", 0.1667, 0.5, 0.4776], ["Si", 0.3333, 0.8333, 0.4776], ["Si", 0.1667, 1.0, 0.4776], ["Si", 0.3333, 0.3333, 0.4776], ["Si", 0.5, 0.6667, 0.4776], ["Si", 0.5, 0.1667, 0.4776], ["Si", 0.6667, 0.5, 0.4776], ["Si", 0.8333, 0.8333, 0.4776], ["Si", 0.6667, 1.0, 0.4776], ["Si", 0.8333, 0.3333, 0.4776], ["Si", 0.0, 0.6667, 0.4776], ["Si", 0.0, 0.1667, 0.4776], ["C", 0.1667, 0.6667, 0.4642], ["C", 0.3333, 0.0, 0.4642], ["C", 0.1667, 0.1667, 0.4642], ["C", 0.3333, 0.5, 0.4642], ["C", 0.5, 0.8333, 0.4642], ["C", 0.5, 0.3333, 0.4642], ["C", 0.6667, 0.6667, 0.4642], ["C", 0.8333, 0.0, 0.4642], ["C", 0.6667, 0.1667, 0.4642], ["C", 0.8333, 0.5, 0.4642], ["C", 0.0, 0.8333, 0.4642], ["C", 0.0, 0.3333, 0.4642], ["Si", 0.1667, 0.6667, 0.4239], ["Si", 0.3333, 0.0, 0.4239], ["Si", 0.1667, 0.1667, 0.4239], ["Si", 0.3333, 0.5, 0.4239], ["Si", 0.5, 0.8333, 0.4239], ["Si", 0.5, 0.3333, 0.4239], ["Si", 0.6667, 0.6667, 0.4239], ["Si", 0.8333, 0.0, 0.4239], ["Si", 0.6667, 0.1667, 0.4239], ["Si", 0.8333, 0.5, 0.4239], ["Si", 0.0, 0.8333, 0.4239], ["Si", 0.0, 0.3333, 0.4239], ["C", 1.0, 0.5, 0.4106], ["C", 0.1667, 0.8333, 0.4106], ["C", 0.0, 0.0, 0.4106], ["C", 0.1667, 0.3333, 0.4106], ["C", 0.3333, 0.6667, 0.4106], ["C", 0.3333, 0.1667, 0.4106], ["C", 0.5, 0.5, 0.4106], ["C", 0.6667, 0.8333, 0.4106], ["C", 0.5, 1.0, 0.4106], ["C", 0.6667, 0.3333, 0.4106], ["C", 0.8333, 0.6667, 0.4106], ["C", 0.8333, 0.1667, 0.4106], ["Si", 1.0, 0.5, 0.3701], ["Si", 0.1667, 0.8333, 0.3701], ["Si", 0.0, 0.0, 0.3701], ["Si", 0.1667, 0.3333, 0.3701], ["Si", 0.3333, 0.6667, 0.3701], ["Si", 0.3333, 0.1667, 0.3701], ["Si", 0.5, 0.5, 0.3701], ["Si", 0.6667, 0.8333, 0.3701], ["Si", 0.5, 1.0, 0.3701], ["Si", 0.6667, 0.3333, 0.3701], ["Si", 0.8333, 0.6667, 0.3701], ["Si", 0.8333, 0.1667, 0.3701], ["C", 0.1667, 0.6667, 0.3566], ["C", 0.3333, 0.0, 0.3566], ["C", 0.1667, 0.1667, 0.3566], ["C", 0.3333, 0.5, 0.3566], ["C", 0.5, 0.8333, 0.3566], ["C", 0.5, 0.3333, 0.3566], ["C", 0.6667, 0.6667, 0.3566], ["C", 0.8333, 0.0, 0.3566], ["C", 0.6667, 0.1667, 0.3566], ["C", 0.8333, 0.5, 0.3566], ["C", 0.0, 0.8333, 0.3566], ["C", 0.0, 0.3333, 0.3566], ["H", 0.1667, 0.6667, 0.3338], ["H", 0.3333, 0.0, 0.3338], ["H", 0.1667, 0.1667, 0.3338], ["H", 0.3333, 0.5, 0.3338], ["H", 0.5, 0.8333, 0.3338], ["H", 0.5, 0.3333, 0.3338], ["H", 0.6667, 0.6667, 0.3338], ["H", 0.8333, 0.0, 0.3338], ["H", 0.6667, 0.1667, 0.3338], ["H", 0.8333, 0.5, 0.3338], ["H", 0.0, 0.8333, 0.3338], ["H", 0.0, 0.3333, 0.3338], ["Si", 0.0009, 0.5001, 0.0018], ["Si", 0.1691, 0.8342, 0.9994], ["Si", 0.0034, 0.0005, 0.9982], ["Si", 0.1683, 0.3329, 0.0017], ["Si", 0.3328, 0.6683, 0.9996], ["Si", 0.3335, 0.1687, 0.0007], ["Si", 0.4973, 0.4965, 0.9988], ["Si", 0.6668, 0.8323, 0.0002], ["Si", 0.4976, 0.9959, 0.9991], ["Si", 0.6688, 0.3346, 0.9999], ["Si", 0.8359, 0.6683, 0.0009], ["Si", 0.8356, 0.1651, 0.0], ["C", 0.1668, 0.6673, 0.0138], ["C", 0.3341, 0.0013, 0.0132], ["C", 0.1673, 0.1672, 0.0142], ["C", 0.3348, 0.5019, 0.0134], ["C", 0.5, 0.8323, 0.0136], ["C", 0.5021, 0.3339, 0.0132], ["C", 0.6653, 0.6636, 0.0126], ["C", 0.8348, 0.9988, 0.013], ["C", 0.6666, 0.1656, 0.0121], ["C", 0.8341, 0.4998, 0.0142], ["C", 0.0022, 0.8338, 0.0132], ["C", 0.0011, 0.3333, 0.0137], ["Si", 0.1667, 0.6671, 0.0538], ["Si", 0.3333, 0.0002, 0.0535], ["Si", 0.1665, 0.1663, 0.0539], ["Si", 0.3341, 0.5007, 0.0537], ["Si", 0.4999, 0.8331, 0.0536], ["Si", 0.5004, 0.3336, 0.0536], ["Si", 0.666, 0.6658, 0.0534], ["Si", 0.8338, 0.9997, 0.0533], ["Si", 0.6662, 0.1661, 0.0531], ["Si", 0.8334, 0.5, 0.0541], ["Si", 0.0007, 0.8338, 0.0534], ["Si", 0.0002, 0.3331, 0.054], ["C", 0.1667, 0.5, 0.0671], ["C", 0.3333, 0.8333, 0.0671], ["C", 0.1667, 1.0, 0.0671], ["C", 0.3333, 0.3333, 0.0671], ["C", 0.5, 0.6667, 0.0671], ["C", 0.5, 0.1667, 0.0671], ["C", 0.6667, 0.5, 0.0671], ["C", 0.8333, 0.8333, 0.0671], ["C", 0.6667, 1.0, 0.0671], ["C", 0.8333, 0.3333, 0.0671], ["C", 0.0, 0.6667, 0.0671], ["C", 0.0, 0.1667, 0.0671], ["Si", 0.1667, 0.5, 0.1075], ["Si", 0.3333, 0.8333, 0.1075], ["Si", 0.1667, 1.0, 0.1075], ["Si", 0.3333, 0.3333, 0.1075], ["Si", 0.5, 0.6667, 0.1075], ["Si", 0.5, 0.1667, 0.1075], ["Si", 0.6667, 0.5, 0.1075], ["Si", 0.8333, 0.8333, 0.1075], ["Si", 0.6667, 1.0, 0.1075], ["Si", 0.8333, 0.3333, 0.1075], ["Si", 0.0, 0.6667, 0.1075], ["Si", 0.0, 0.1667, 0.1075], ["C", 0.1667, 0.6667, 0.121], ["C", 0.3333, 0.0, 0.121], ["C", 0.1667, 0.1667, 0.121], ["C", 0.3333, 0.5, 0.121], ["C", 0.5, 0.8333, 0.121], ["C", 0.5, 0.3333, 0.121], ["C", 0.6667, 0.6667, 0.121], ["C", 0.8333, 0.0, 0.121], ["C", 0.6667, 0.1667, 0.121], ["C", 0.8333, 0.5, 0.121], ["C", 0.0, 0.8333, 0.121], ["C", 0.0, 0.3333, 0.121], ["Si", 0.1667, 0.6667, 0.1613], ["Si", 0.3333, 0.0, 0.1613], ["Si", 0.1667, 0.1667, 0.1613], ["Si", 0.3333, 0.5, 0.1613], ["Si", 0.5, 0.8333, 0.1613], ["Si", 0.5, 0.3333, 0.1613], ["Si", 0.6667, 0.6667, 0.1613], ["Si", 0.8333, 0.0, 0.1613], ["Si", 0.6667, 0.1667, 0.1613], ["Si", 0.8333, 0.5, 0.1613], ["Si", 0.0, 0.8333, 0.1613], ["Si", 0.0, 0.3333, 0.1613], ["C", 1.0, 0.5, 0.1746], ["C", 0.1667, 0.8333, 0.1746], ["C", 0.0, 0.0, 0.1746], ["C", 0.1667, 0.3333, 0.1746], ["C", 0.3333, 0.6667, 0.1746], ["C", 0.3333, 0.1667, 0.1746], ["C", 0.5, 0.5, 0.1746], ["C", 0.6667, 0.8333, 0.1746], ["C", 0.5, 1.0, 0.1746], ["C", 0.6667, 0.3333, 0.1746], ["C", 0.8333, 0.6667, 0.1746], ["C", 0.8333, 0.1667, 0.1746], ["Si", 1.0, 0.5, 0.2151], ["Si", 0.1667, 0.8333, 0.2151], ["Si", 0.0, 0.0, 0.2151], ["Si", 0.1667, 0.3333, 0.2151], ["Si", 0.3333, 0.6667, 0.2151], ["Si", 0.3333, 0.1667, 0.2151], ["Si", 0.5, 0.5, 0.2151], ["Si", 0.6667, 0.8333, 0.2151], ["Si", 0.5, 1.0, 0.2151], ["Si", 0.6667, 0.3333, 0.2151], ["Si", 0.8333, 0.6667, 0.2151], ["Si", 0.8333, 0.1667, 0.2151], ["C", 0.1667, 0.6667, 0.2285], ["C", 0.3333, 0.0, 0.2285], ["C", 0.1667, 0.1667, 0.2285], ["C", 0.3333, 0.5, 0.2285], ["C", 0.5, 0.8333, 0.2285], ["C", 0.5, 0.3333, 0.2285], ["C", 0.6667, 0.6667, 0.2285], ["C", 0.8333, 0.0, 0.2285], ["C", 0.6667, 0.1667, 0.2285], ["C", 0.8333, 0.5, 0.2285], ["C", 0.0, 0.8333, 0.2285], ["C", 0.0, 0.3333, 0.2285], ["H", 0.1667, 0.6667, 0.2514], ["H", 0.3333, 0.0, 0.2514], ["H", 0.1667, 0.1667, 0.2514], ["H", 0.3333, 0.5, 0.2514], ["H", 0.5, 0.8333, 0.2514], ["H", 0.5, 0.3333, 0.2514], ["H", 0.6667, 0.6667, 0.2514], ["H", 0.8333, 0.0, 0.2514], ["H", 0.6667, 0.1667, 0.2514], ["H", 0.8333, 0.5, 0.2514], ["H", 0.0, 0.8333, 0.2514], ["H", 0.0, 0.3333, 0.2514], ["O", 0.3912, 0.1118, 0.7749], ["O", 0.8417, 0.6595, 0.9657], ["O", 0.231, 0.272, 0.7662], ["O", 0.5572, 0.4268, 0.7687], ["Mg", 0.7159, 0.3706, 0.8403], ["O", 0.9531, 0.2386, 0.7779], ["Ge", 0.4759, 0.1443, 0.6717], ["Ge", 0.9962, 0.2375, 0.6461], ["O", 0.8889, 0.4747, 0.7706], ["O", 0.8349, 0.6474, 0.7389], ["O", 0.6664, 0.8233, 0.9658], ["O", 0.8393, 0.1735, 0.6224], ["O", 0.6869, 0.3551, 0.9643], ["O", 0.3763, 0.4747, 0.815], ["Ge", 0.0516, 0.6975, 0.9039], ["O", 0.0427, 0.1172, 0.8759], ["Ge", 0.9801, 0.6793, 0.6404], ["Ge", 0.8734, 0.0386, 0.7023], ["O", 0.4862, 1.0, 0.6173], ["O", 0.6677, 0.8803, 0.6215], ["O", 0.2977, 0.4496, 0.9172], ["O", 0.6374, 0.5082, 0.8469], ["O", 0.4939, 0.1139, 0.7085], ["Ge", 0.0376, 0.9519, 0.8712], ["Mg", 0.1587, 0.4964, 0.9416], ["O", 0.4192, 0.9675, 0.8271], ["O", 0.8837, 0.545, 0.915], ["Ge", 0.8596, 0.1571, 0.9294], ["Ge", 0.3309, 0.6062, 0.8059], ["Mg", 0.4347, 0.6297, 0.8984], ["O", 0.7227, 0.728, 0.7817], ["O", 0.67, 0.3686, 0.6213], ["O", 0.9541, 0.0881, 0.6682], ["Ge", 0.6012, 0.4541, 0.6448], ["O", 0.3131, 0.1454, 0.6195], ["O", 0.4767, 0.4763, 0.9635], ["Ge", 0.0383, 0.1355, 0.7659], ["O", 0.7145, 0.1833, 0.9187], ["O", 0.3443, 0.6694, 0.6206], ["Ge", 0.4823, 0.12, 0.8068], ["Mg", 0.2109, 0.8251, 0.8371], ["O", 0.8498, 0.1742, 0.9657], ["O", 0.5247, 0.7034, 0.8612], ["O", 0.033, 0.8391, 0.6602], ["O", 0.1861, 0.8424, 0.9644], ["O", 0.0515, 0.5523, 0.7202], ["O", 0.9978, 0.0738, 0.7303], ["O", 0.1771, 0.3413, 0.9662], ["Ge", 0.1707, 0.2913, 0.8918], ["O", 0.5581, 0.6076, 0.7256], ["O", 0.6419, 0.6863, 0.9096], ["O", 0.1641, 0.834, 0.6175], ["O", 0.0253, 0.2961, 0.9162], ["Mg", 0.704, 0.6973, 0.8689], ["O", 0.836, 0.6679, 0.619], ["Ge", 0.3481, 0.8492, 0.9406], ["O", 0.0092, 0.0094, 0.7909], ["Mg", 0.9263, 0.8238, 0.8064], ["Mg", 0.169, 0.9979, 0.9411], ["O", 0.3282, 0.716, 0.8344], ["O", 0.6424, 0.153, 0.6604], ["O", 0.8929, 0.8277, 0.8502], ["Ge", 0.0082, 0.4529, 0.8602], ["O", 0.3288, 0.1818, 0.9656], ["O", 0.4413, 0.6017, 0.6754], ["O", 0.9175, 0.5567, 0.6695], ["Ge", 0.0542, 0.5297, 0.6825], ["O", 0.2048, 0.9799, 0.8593], ["O", 0.6591, 0.9036, 0.8201], ["O", 0.676, 0.2026, 0.8097], ["O", 0.5522, 0.2196, 0.8698], ["O", 0.6954, 0.6028, 0.6685], ["O", 0.2423, 0.1964, 0.9173], ["O", 0.5015, 0.4999, 0.6211], ["O", 0.7411, 0.8564, 0.6998], ["O", 0.8107, 0.9845, 0.9173], ["O", 0.5113, 0.875, 0.6668], ["O", 0.4792, 0.8091, 0.9204], ["O", 0.7987, 0.1459, 0.7115], ["Ge", 0.7661, 0.1662, 0.7783], ["O", 0.3167, 0.6704, 0.9649], ["Ge", 0.6676, 0.1632, 0.8831], ["O", 0.3265, 0.9742, 0.9178], ["O", 0.8296, 0.3205, 0.8691], ["Ge", 0.6352, 0.832, 0.7859], ["Ge", 0.6165, 0.9992, 0.6401], ["O", 0.9343, 0.4578, 0.8261], ["Ge", 0.3192, 0.3308, 0.9465], ["O", 0.0607, 0.7407, 0.8061], ["Ge", 0.6629, 0.5968, 0.7521], ["Ge", 0.388, 0.2776, 0.7768], ["Ge", 0.8402, 0.5086, 0.951], ["Ge", 0.6729, 0.1987, 0.7184], ["O", 0.0602, 0.6404, 0.8682], ["O", 0.0093, 0.5432, 0.62], ["O", 0.1899, 0.6812, 0.9203], ["Ge", 0.8844, 0.5145, 0.7336], ["O", 0.4977, 0.3176, 0.669], ["O", 0.1488, 0.4204, 0.8664], ["O", 0.0201, 0.0038, 0.9645], ["O", 0.7049, 0.9865, 0.7656], ["O", 0.4382, 0.2674, 0.8165], ["O", 0.991, 0.4955, 0.9657], ["Mg", 0.3555, 0.1211, 0.8878], ["Ge", 0.6535, 0.8297, 0.9294], ["Ge", 0.17, 0.9847, 0.6391], ["O", 0.2178, 0.6759, 0.6719], ["O", 0.0283, 0.0082, 0.6198], ["Ge", 0.5201, 0.8532, 0.8456], ["O", 0.6683, 0.2109, 0.7558], ["O", 0.4876, 0.9781, 0.9647], ["Ge", 0.3772, 0.7011, 0.6571], ["O", 0.0335, 0.3627, 0.6733], ["O", 0.1431, 0.318, 0.6221], ["O", 0.3426, 0.3245, 0.8704], ["O", 0.7496, 0.3854, 0.712], ["O", 0.0267, 0.8506, 0.9047], ["Ge", 0.6161, 0.6771, 0.6903], ["O", 0.1655, 0.5374, 0.7893], ["Ge", 0.4499, 0.4109, 0.841], ["O", 0.452, 0.715, 0.7794], ["O", 0.6129, 0.9877, 0.8717], ["O", 0.2973, 0.0153, 0.6668], ["Ge", 0.0221, 0.5677, 0.7957]]}, "structure_after_r2scan": {"lattice_angstrom": [[9.228, 5.328, 0.0], [-9.228, 5.328, 0.0], [0.0, 0.0, 46.831]], "sites_fractional": [["Si", 0.0012, 0.5101, 0.5858], ["Si", 0.1676, 0.8336, 0.5823], ["Si", 0.0051, 0.0021, 0.5852], ["Si", 0.1621, 0.3308, 0.5864], ["Si", 0.3358, 0.6689, 0.5857], ["Si", 0.3289, 0.1647, 0.5851], ["Si", 0.499, 0.5, 0.586], ["Si", 0.6675, 0.8435, 0.5865], ["Si", 0.4966, 0.0018, 0.5832], ["Si", 0.6669, 0.3407, 0.586], ["Si", 0.8332, 0.669, 0.5842], ["Si", 0.8351, 0.1705, 0.5855], ["C", 0.1702, 0.6683, 0.5712], ["C", 0.3322, 0.0018, 0.5704], ["C", 0.1665, 0.17, 0.5712], ["C", 0.3313, 0.4989, 0.5733], ["C", 0.5, 0.8354, 0.5714], ["C", 0.4981, 0.3334, 0.5723], ["C", 0.6652, 0.6717, 0.5734], ["C", 0.8369, 0.0045, 0.5726], ["C", 0.6682, 0.1713, 0.5729], ["C", 0.8328, 0.5024, 0.5712], ["C", 0.9997, 0.8343, 0.5707], ["C", 0.9995, 0.3386, 0.5732], ["Si", 0.1675, 0.6666, 0.5312], ["Si", 0.333, 0.0003, 0.5308], ["Si", 0.1668, 0.1676, 0.5314], ["Si", 0.3327, 0.4991, 0.5321], ["Si", 0.4998, 0.833, 0.5314], ["Si", 0.4994, 0.3331, 0.5318], ["Si", 0.6662, 0.6679, 0.5321], ["Si", 0.8341, 0.0006, 0.5318], ["Si", 0.6675, 0.1681, 0.5318], ["Si", 0.8332, 0.5, 0.5314], ["Si", 0.9996, 0.8335, 0.531], ["Si", 0.9997, 0.3342, 0.532], ["C", 0.1667, 0.5, 0.5181], ["C", 0.3333, 0.8333, 0.5181], ["C", 0.1667, 1.0, 0.5181], ["C", 0.3333, 0.3333, 0.5181], ["C", 0.5, 0.6667, 0.5181], ["C", 0.5, 0.1667, 0.5181], ["C", 0.6667, 0.5, 0.5181], ["C", 0.8333, 0.8333, 0.5181], ["C", 0.6667, 1.0, 0.5181], ["C", 0.8333, 0.3333, 0.5181], ["C", 0.0, 0.6667, 0.5181], ["C", 0.0, 0.1667, 0.5181], ["Si", 0.1667, 0.5, 0.4776], ["Si", 0.3333, 0.8333, 0.4776], ["Si", 0.1667, 1.0, 0.4776], ["Si", 0.3333, 0.3333, 0.4776], ["Si", 0.5, 0.6667, 0.4776], ["Si", 0.5, 0.1667, 0.4776], ["Si", 0.6667, 0.5, 0.4776], ["Si", 0.8333, 0.8333, 0.4776], ["Si", 0.6667, 1.0, 0.4776], ["Si", 0.8333, 0.3333, 0.4776], ["Si", 0.0, 0.6667, 0.4776], ["Si", 0.0, 0.1667, 0.4776], ["C", 0.1667, 0.6667, 0.4642], ["C", 0.3333, 0.0, 0.4642], ["C", 0.1667, 0.1667, 0.4642], ["C", 0.3333, 0.5, 0.4642], ["C", 0.5, 0.8333, 0.4642], ["C", 0.5, 0.3333, 0.4642], ["C", 0.6667, 0.6667, 0.4642], ["C", 0.8333, 0.0, 0.4642], ["C", 0.6667, 0.1667, 0.4642], ["C", 0.8333, 0.5, 0.4642], ["C", 0.0, 0.8333, 0.4642], ["C", 0.0, 0.3333, 0.4642], ["Si", 0.1667, 0.6667, 0.4239], ["Si", 0.3333, 0.0, 0.4239], ["Si", 0.1667, 0.1667, 0.4239], ["Si", 0.3333, 0.5, 0.4239], ["Si", 0.5, 0.8333, 0.4239], ["Si", 0.5, 0.3333, 0.4239], ["Si", 0.6667, 0.6667, 0.4239], ["Si", 0.8333, 0.0, 0.4239], ["Si", 0.6667, 0.1667, 0.4239], ["Si", 0.8333, 0.5, 0.4239], ["Si", 0.0, 0.8333, 0.4239], ["Si", 0.0, 0.3333, 0.4239], ["C", 1.0, 0.5, 0.4106], ["C", 0.1667, 0.8333, 0.4106], ["C", 0.0, 0.0, 0.4106], ["C", 0.1667, 0.3333, 0.4106], ["C", 0.3333, 0.6667, 0.4106], ["C", 0.3333, 0.1667, 0.4106], ["C", 0.5, 0.5, 0.4106], ["C", 0.6667, 0.8333, 0.4106], ["C", 0.5, 1.0, 0.4106], ["C", 0.6667, 0.3333, 0.4106], ["C", 0.8333, 0.6667, 0.4106], ["C", 0.8333, 0.1667, 0.4106], ["Si", 1.0, 0.5, 0.3701], ["Si", 0.1667, 0.8333, 0.3701], ["Si", 0.0, 0.0, 0.3701], ["Si", 0.1667, 0.3333, 0.3701], ["Si", 0.3333, 0.6667, 0.3701], ["Si", 0.3333, 0.1667, 0.3701], ["Si", 0.5, 0.5, 0.3701], ["Si", 0.6667, 0.8333, 0.3701], ["Si", 0.5, 1.0, 0.3701], ["Si", 0.6667, 0.3333, 0.3701], ["Si", 0.8333, 0.6667, 0.3701], ["Si", 0.8333, 0.1667, 0.3701], ["C", 0.1667, 0.6667, 0.3566], ["C", 0.3333, 0.0, 0.3566], ["C", 0.1667, 0.1667, 0.3566], ["C", 0.3333, 0.5, 0.3566], ["C", 0.5, 0.8333, 0.3566], ["C", 0.5, 0.3333, 0.3566], ["C", 0.6667, 0.6667, 0.3566], ["C", 0.8333, 0.0, 0.3566], ["C", 0.6667, 0.1667, 0.3566], ["C", 0.8333, 0.5, 0.3566], ["C", 0.0, 0.8333, 0.3566], ["C", 0.0, 0.3333, 0.3566], ["H", 0.1667, 0.6667, 0.3338], ["H", 0.3333, 0.0, 0.3338], ["H", 0.1667, 0.1667, 0.3338], ["H", 0.3333, 0.5, 0.3338], ["H", 0.5, 0.8333, 0.3338], ["H", 0.5, 0.3333, 0.3338], ["H", 0.6667, 0.6667, 0.3338], ["H", 0.8333, 0.0, 0.3338], ["H", 0.6667, 0.1667, 0.3338], ["H", 0.8333, 0.5, 0.3338], ["H", 0.0, 0.8333, 0.3338], ["H", 0.0, 0.3333, 0.3338], ["Si", 0.9997, 0.4976, 0.002], ["Si", 0.1676, 0.8312, 0.9996], ["Si", 0.0018, 0.998, 0.9982], ["Si", 0.1665, 0.3301, 0.0018], ["Si", 0.3315, 0.6656, 0.9998], ["Si", 0.3322, 0.1656, 0.0009], ["Si", 0.4954, 0.4936, 0.9987], ["Si", 0.6653, 0.8297, 0.0003], ["Si", 0.4966, 0.9936, 0.9992], ["Si", 0.6667, 0.3314, 0.0], ["Si", 0.8347, 0.6661, 0.0006], ["Si", 0.8339, 0.1626, 0.0002], ["C", 0.1657, 0.6648, 0.0138], ["C", 0.333, 0.9988, 0.0132], ["C", 0.1659, 0.1647, 0.0141], ["C", 0.3333, 0.4995, 0.0132], ["C", 0.499, 0.8302, 0.0135], ["C", 0.5006, 0.3315, 0.0131], ["C", 0.6643, 0.6615, 0.0124], ["C", 0.8334, 0.9966, 0.0129], ["C", 0.6653, 0.1632, 0.012], ["C", 0.8327, 0.4977, 0.014], ["C", 0.0008, 0.8316, 0.013], ["C", 0.9996, 0.3308, 0.0137], ["Si", 0.1665, 0.6666, 0.0539], ["Si", 0.3331, 0.9998, 0.0536], ["Si", 0.1662, 0.1659, 0.0539], ["Si", 0.3339, 0.5004, 0.0537], ["Si", 0.4997, 0.8327, 0.0536], ["Si", 0.5002, 0.3332, 0.0536], ["Si", 0.6657, 0.6652, 0.0534], ["Si", 0.8336, 0.9993, 0.0534], ["Si", 0.6659, 0.1656, 0.0532], ["Si", 0.8332, 0.4998, 0.0541], ["Si", 0.0004, 0.8333, 0.0534], ["Si", 0.0001, 0.3328, 0.0541], ["C", 0.1667, 0.5, 0.0671], ["C", 0.3333, 0.8333, 0.0671], ["C", 0.1667, 1.0, 0.0671], ["C", 0.3333, 0.3333, 0.0671], ["C", 0.5, 0.6667, 0.0671], ["C", 0.5, 0.1667, 0.0671], ["C", 0.6667, 0.5, 0.0671], ["C", 0.8333, 0.8333, 0.0671], ["C", 0.6667, 1.0, 0.0671], ["C", 0.8333, 0.3333, 0.0671], ["C", 0.0, 0.6667, 0.0671], ["C", 0.0, 0.1667, 0.0671], ["Si", 0.1667, 0.5, 0.1075], ["Si", 0.3333, 0.8333, 0.1075], ["Si", 0.1667, 1.0, 0.1075], ["Si", 0.3333, 0.3333, 0.1075], ["Si", 0.5, 0.6667, 0.1075], ["Si", 0.5, 0.1667, 0.1075], ["Si", 0.6667, 0.5, 0.1075], ["Si", 0.8333, 0.8333, 0.1075], ["Si", 0.6667, 1.0, 0.1075], ["Si", 0.8333, 0.3333, 0.1075], ["Si", 0.0, 0.6667, 0.1075], ["Si", 0.0, 0.1667, 0.1075], ["C", 0.1667, 0.6667, 0.121], ["C", 0.3333, 0.0, 0.121], ["C", 0.1667, 0.1667, 0.121], ["C", 0.3333, 0.5, 0.121], ["C", 0.5, 0.8333, 0.121], ["C", 0.5, 0.3333, 0.121], ["C", 0.6667, 0.6667, 0.121], ["C", 0.8333, 0.0, 0.121], ["C", 0.6667, 0.1667, 0.121], ["C", 0.8333, 0.5, 0.121], ["C", 0.0, 0.8333, 0.121], ["C", 0.0, 0.3333, 0.121], ["Si", 0.1667, 0.6667, 0.1613], ["Si", 0.3333, 0.0, 0.1613], ["Si", 0.1667, 0.1667, 0.1613], ["Si", 0.3333, 0.5, 0.1613], ["Si", 0.5, 0.8333, 0.1613], ["Si", 0.5, 0.3333, 0.1613], ["Si", 0.6667, 0.6667, 0.1613], ["Si", 0.8333, 0.0, 0.1613], ["Si", 0.6667, 0.1667, 0.1613], ["Si", 0.8333, 0.5, 0.1613], ["Si", 0.0, 0.8333, 0.1613], ["Si", 0.0, 0.3333, 0.1613], ["C", 1.0, 0.5, 0.1746], ["C", 0.1667, 0.8333, 0.1746], ["C", 0.0, 0.0, 0.1746], ["C", 0.1667, 0.3333, 0.1746], ["C", 0.3333, 0.6667, 0.1746], ["C", 0.3333, 0.1667, 0.1746], ["C", 0.5, 0.5, 0.1746], ["C", 0.6667, 0.8333, 0.1746], ["C", 0.5, 1.0, 0.1746], ["C", 0.6667, 0.3333, 0.1746], ["C", 0.8333, 0.6667, 0.1746], ["C", 0.8333, 0.1667, 0.1746], ["Si", 1.0, 0.5, 0.2151], ["Si", 0.1667, 0.8333, 0.2151], ["Si", 0.0, 0.0, 0.2151], ["Si", 0.1667, 0.3333, 0.2151], ["Si", 0.3333, 0.6667, 0.2151], ["Si", 0.3333, 0.1667, 0.2151], ["Si", 0.5, 0.5, 0.2151], ["Si", 0.6667, 0.8333, 0.2151], ["Si", 0.5, 1.0, 0.2151], ["Si", 0.6667, 0.3333, 0.2151], ["Si", 0.8333, 0.6667, 0.2151], ["Si", 0.8333, 0.1667, 0.2151], ["C", 0.1667, 0.6667, 0.2285], ["C", 0.3333, 0.0, 0.2285], ["C", 0.1667, 0.1667, 0.2285], ["C", 0.3333, 0.5, 0.2285], ["C", 0.5, 0.8333, 0.2285], ["C", 0.5, 0.3333, 0.2285], ["C", 0.6667, 0.6667, 0.2285], ["C", 0.8333, 0.0, 0.2285], ["C", 0.6667, 0.1667, 0.2285], ["C", 0.8333, 0.5, 0.2285], ["C", 0.0, 0.8333, 0.2285], ["C", 0.0, 0.3333, 0.2285], ["H", 0.1667, 0.6667, 0.2514], ["H", 0.3333, 0.0, 0.2514], ["H", 0.1667, 0.1667, 0.2514], ["H", 0.3333, 0.5, 0.2514], ["H", 0.5, 0.8333, 0.2514], ["H", 0.5, 0.3333, 0.2514], ["H", 0.6667, 0.6667, 0.2514], ["H", 0.8333, 0.0, 0.2514], ["H", 0.6667, 0.1667, 0.2514], ["H", 0.8333, 0.5, 0.2514], ["H", 0.0, 0.8333, 0.2514], ["H", 0.0, 0.3333, 0.2514], ["O", 0.3814, 0.0835, 0.7757], ["O", 0.8412, 0.6553, 0.9653], ["O", 0.2244, 0.2444, 0.7669], ["O", 0.5479, 0.3991, 0.7672], ["Mg", 0.7065, 0.3469, 0.8413], ["O", 0.9423, 0.2055, 0.7774], ["Ge", 0.4708, 0.1358, 0.6714], ["Ge", 0.9937, 0.2295, 0.6453], ["O", 0.8837, 0.4443, 0.7699], ["O", 0.8308, 0.6214, 0.7398], ["O", 0.663, 0.8185, 0.9659], ["O", 0.8336, 0.1665, 0.6225], ["O", 0.6826, 0.3494, 0.9644], ["O", 0.3687, 0.4459, 0.8152], ["Ge", 0.0437, 0.6776, 0.9035], ["O", 0.0363, 0.0952, 0.876], ["Ge", 0.9786, 0.6752, 0.6401], ["Ge", 0.8727, 0.0229, 0.7015], ["O", 0.4908, 0.0022, 0.6178], ["O", 0.6666, 0.8755, 0.6213], ["O", 0.291, 0.4356, 0.9166], ["O", 0.6296, 0.4857, 0.8481], ["O", 0.4856, 0.104, 0.7083], ["Ge", 0.0294, 0.9299, 0.8706], ["Mg", 0.1555, 0.4884, 0.9421], ["O", 0.4133, 0.9407, 0.8271], ["O", 0.876, 0.5277, 0.9151], ["Ge", 0.8541, 0.1437, 0.9299], ["Ge", 0.3203, 0.5757, 0.8065], ["Mg", 0.4276, 0.6197, 0.8992], ["O", 0.7116, 0.6975, 0.7815], ["O", 0.6681, 0.3595, 0.6211], ["O", 0.949, 0.0785, 0.6675], ["Ge", 0.5977, 0.4434, 0.6438], ["O", 0.311, 0.1407, 0.6195], ["O", 0.472, 0.4707, 0.9633], ["Ge", 0.0314, 0.1078, 0.7649], ["O", 0.7039, 0.1614, 0.9187], ["O", 0.3434, 0.6658, 0.6205], ["Ge", 0.4785, 0.0948, 0.8069], ["Mg", 0.1999, 0.7981, 0.8367], ["O", 0.8476, 0.1719, 0.9657], ["O", 0.5121, 0.68, 0.8613], ["O", 0.0286, 0.8351, 0.6599], ["O", 0.1826, 0.835, 0.9644], ["O", 0.0515, 0.5376, 0.7197], ["O", 0.0013, 0.0596, 0.7287], ["O", 0.1733, 0.3357, 0.9661], ["Ge", 0.1613, 0.2708, 0.8923], ["O", 0.5569, 0.5902, 0.7249], ["O", 0.6346, 0.6752, 0.9097], ["O", 0.1618, 0.8303, 0.6175], ["O", 0.0175, 0.2811, 0.9155], ["Mg", 0.6945, 0.6785, 0.8692], ["O", 0.8338, 0.6625, 0.619], ["Ge", 0.3444, 0.841, 0.9415], ["O", 0.0002, 0.9769, 0.7889], ["Mg", 0.9161, 0.7947, 0.8058], ["Mg", 0.1656, 0.9897, 0.9418], ["O", 0.3167, 0.6897, 0.8338], ["O", 0.6422, 0.1457, 0.6625], ["O", 0.8837, 0.8051, 0.8496], ["Ge", 0.9977, 0.4261, 0.8605], ["O", 0.3264, 0.1757, 0.9656], ["O", 0.4445, 0.5962, 0.6747], ["O", 0.9222, 0.555, 0.6699], ["Ge", 0.0567, 0.5226, 0.6817], ["O", 0.1956, 0.9561, 0.8582], ["O", 0.6487, 0.8711, 0.8196], ["O", 0.6705, 0.1725, 0.8087], ["O", 0.5425, 0.1924, 0.8686], ["O", 0.6952, 0.5887, 0.6682], ["O", 0.2347, 0.1839, 0.9178], ["O", 0.4993, 0.4937, 0.621], ["O", 0.7463, 0.8391, 0.7], ["O", 0.807, 0.9722, 0.9173], ["O", 0.5155, 0.8712, 0.6665], ["O", 0.476, 0.8018, 0.9205], ["O", 0.7917, 0.1202, 0.7133], ["Ge", 0.7561, 0.1364, 0.7765], ["O", 0.3146, 0.666, 0.9648], ["Ge", 0.6565, 0.1368, 0.8832], ["O", 0.3212, 0.9619, 0.9177], ["O", 0.8191, 0.2927, 0.8691], ["Ge", 0.6229, 0.8009, 0.7853], ["Ge", 0.6216, 0.9983, 0.6398], ["O", 0.9233, 0.4307, 0.8263], ["Ge", 0.3145, 0.3223, 0.9469], ["O", 0.0502, 0.7105, 0.8056], ["Ge", 0.6564, 0.5704, 0.7512], ["Ge", 0.3823, 0.2512, 0.7768], ["Ge", 0.837, 0.5016, 0.9516], ["Ge", 0.6658, 0.1764, 0.7165], ["O", 0.05, 0.6141, 0.8682], ["O", 0.0084, 0.5395, 0.6201], ["O", 0.1859, 0.6685, 0.9197], ["Ge", 0.883, 0.4912, 0.7331], ["O", 0.4932, 0.3091, 0.6685], ["O", 0.139, 0.3936, 0.8655], ["O", 0.0164, 0.9996, 0.9644], ["O", 0.6915, 0.9545, 0.7648], ["O", 0.4406, 0.2472, 0.8163], ["O", 0.9895, 0.4913, 0.9657], ["Mg", 0.346, 0.1035, 0.8872], ["Ge", 0.6486, 0.8192, 0.9296], ["Ge", 0.1661, 0.9803, 0.6386], ["O", 0.2234, 0.668, 0.6727], ["O", 0.0258, 0.0062, 0.6197], ["Ge", 0.5104, 0.8299, 0.8448], ["O", 0.6583, 0.1829, 0.7545], ["O", 0.4846, 0.9743, 0.9647], ["Ge", 0.382, 0.6977, 0.6566], ["O", 0.0281, 0.3518, 0.673], ["O", 0.1407, 0.3143, 0.6219], ["O", 0.331, 0.2935, 0.8699], ["O", 0.7507, 0.3644, 0.7111], ["O", 0.0186, 0.83, 0.9037], ["Ge", 0.617, 0.6636, 0.6896], ["O", 0.1539, 0.5022, 0.7902], ["Ge", 0.4429, 0.3851, 0.8415], ["O", 0.4397, 0.6816, 0.7794], ["O", 0.6087, 0.9652, 0.8705], ["O", 0.2926, 0.0076, 0.6664], ["Ge", 0.0127, 0.5371, 0.7957]]}, "definitions": "The barrier for holes is the channel's valence edge less the insulator's, and that for electrons is the insulator's conduction edge less the channel's. By our own rule, the glass's valence edge passes over one filled level for every 20 anions, which in oxides usually puts it 0.2 to 0.7 eV under the highest, and with nitrogen can put it further. Its conduction edge passes over up to as many empty levels that are spread over fewer than ten atoms.", "run_times": ["r²SCAN and HSE06 on the channel's crystal (8 atoms): 8 s on 16 vCPUs (Intel Xeon).", "melt, quench and vibrations of the glass with PET-MAD, 6 runs (112 atoms): 919 to 2,977 s each on 4 vCPUs (AMD EPYC, Intel Xeon).", "r²SCAN relaxation of the glass in the DFT code, 6 runs (112 atoms): 230 to 579 s each on 16 vCPUs (AMD EPYC, Intel Xeon).", "levels of the glass in the DFT code, once with HSE06 and twice with dielectric-dependent PBE0, 6 runs (112 atoms): 541 to 1,096 s each on 16 vCPUs (Intel Xeon).", "melt and quench of the insulator on the channel with PET-MAD, 10 runs (292 atoms): 1,244 to 2,317 s each on 16 vCPUs (AMD EPYC).", "r²SCAN relaxation of the stack in the DFT code, 10 runs (388 atoms): 283 to 637 s each on 16 vCPUs (AMD EPYC, Intel Xeon)."]}